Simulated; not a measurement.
{"formula": "BaGaON", "space_group": "Pca2_1", "property": "refractive index and optical absorption", "method": {"name": "r²SCAN by independent particles, moved to HSE06's gap, without excitons, local fields, phonons or spin–orbit coupling", "program": "dft", "known_error": "In our tests on 54 crystals with direct gaps over 1.2 eV, it missed the refractive index measured below the gap by 3% on average, while Abbe numbers were about a quarter too high, and absorption near the edge was often only half the measured."}, "notes": ["The onsets share the error of HSE06's gap. In our tests on 150 semiconductors to which it gave 1 to 4 eV, HSE06 missed the measured gap by 0.3 eV on average, and was up to about 1 eV too narrow in ionic ones.", "The remaining notes are on the crystal's structure and ground state.", "The gap in r²SCAN is typically 20 to 30% too narrow, by our tests."], "structure": {"cell": {"a": 6.046, "b": 7.736, "c": 5.535}, "sites": [["Ba", "4a", 0.0428, 0.1783, 0], ["Ga", "4a", 0.0909, 0.5874, 0.0031], ["O", "4a", 0.0372, 0.8357, 0.0093], ["N", "4a", 0.1438, 0.5227, 0.6744]], "relaxed_in": "r²SCAN", "starting_structure": "a calculated one from the Open Quantum Materials Database"}, "values": {"refractive_index_at_long_wavelengths": 2.1, "electronic_permittivity": 4.42, "refractive_index_at_589_nm": 2.17, "refractive_index_at_589_nm_by_polarisation": {"along a": 2.13, "along b": 2.22, "along c": 2.15}, "birefringence_at_long_wavelengths": 0.089, "birefringence_at_589_nm": 0.098, "abbe_number": 23, "onset_of_direct_absorption_at_1_per_μm_eV": 3.4, "onset_above_band_gap_eV": 0.36, "onset_of_direct_absorption_at_10_per_μm_eV": 4.56, "direct_absorption_at_589_nm_per_μm": 0, "efficiency_of_an_ideal_solar_cell_0.5_μm_thick_by_direct_absorption_percent": 1.8}, "ground_state": {"method": "r²SCAN", "program": "dft", "energy_above_hull_meV_per_atom": 68, "magnetic_order": "none"}, "notes_on_the_results": {"notes": ["Every transition is moved up by 0.79 eV, which makes the least direct gap 3.06 eV, as in HSE06. That is also its band gap, to within 0.02 eV.", "The transition across r²SCAN's least direct gap, at Γ, is weak: its Kane energy 2|p|²/m is 0.06 eV, as a mean over polarisations (0.00 along a, 0.19 along b and 0.00 along c). The first transition at that point whose mean Kane energy is 1 eV or more lies 0.23 eV higher.", "Direct absorption that is under 1 per μm, but can still matter in a thick piece, begins at the least direct gap of 3.06 eV.", "Some polarisation reaches 1 per μm at 3.31 eV, and at 3.93 eV all of them do, a spread of 0.62 eV. By axis, it is first reached at 3.31 eV along a, 3.93 eV along b and 3.65 eV along c.", "Up to 10 eV, the mean ε₂, smoothed by 0.1 eV, has a peak of 5.7 at 7.2 eV.", "Sunlight (AM1.5G) offers 1.7 mA/cm² above the band gap of 3.04 eV, of which a film 500 nm thick on a mirror, with no reflection at its front, absorbs 0.7. With only the radiative loss of a perfect absorber with that gap, a film's efficiency would be 1.8%."]}, "run_times": {"this_property": ["HSE06 single point (16 atoms, 32 k-points): 16 s on 16 vCPUs (AMD EPYC).", "r²SCAN single point with independent-particle optics (16 atoms, 72 k-points, 36-point k-mesh for the optics, 142 bands, k·p interpolation between the k-points): 63 s on 4 vCPUs (AMD EPYC).", "r²SCAN single point with independent-particle optics (16 atoms, 72 k-points, 1 k-point for the optics, 45 empty bands): 33 s on 4 vCPUs (AMD EPYC).", "Together these used 11 vCPU-minutes."]}}